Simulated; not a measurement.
{"formula": "C2H16N4O18P2U2", "space_group": "P-1", "property": "electric field gradients and quadrupole couplings", "method": {"name": "r²SCAN+rVV10", "program": "dft", "known_error": "In our tests on 74 crystals, 83 quadrupole couplings of various elements lay typically 10% from the measured ones, and within 25% four times in five, though small ones can be far off."}, "notes": ["The gradients are for atoms at rest. Vzz is the tensor's principal value of largest size. A coupling is the size of eQVzz/h, for the isotope's tabulated quadrupole moment Q (Stone, IAEA, INDC(NDS)-0833, 2021). A site's number counts its element's sites in the structure's order. The gradients are calculated with harder PAW data than usual, which can change the gradients at elements other than U by about a tenth.", "Spin–orbit coupling is left out, which can move the gradients at and beside U. In our tests it moved some heavy elements' by next to nothing, and Bi's in Bi₂Se₃ by over half.", "Our tests had no ²H, and no ¹⁴N in a molecule. Where water or a CH₃, NH₃ or NH₄ group turns, a measured coupling is an average, and can be far smaller.", "The remaining notes are on the crystal's structure and ground state.", "Where empty 5f levels set the gap, that in r²SCAN+rVV10 can be far narrower than a hybrid functional's, and we haven't tested it against measurement.", "With spin–orbit coupling a gap in r²SCAN+rVV10 is usually too narrow, so it needn't be nearer the real one than the gap without."], "caution": "Some of these results are doubtful; see the notes after them.", "values": {"sites": {"N1": {"Vzz_1e21_V_per_m2": 0.73, "asymmetry": 0.09, "isotope": "14N", "quadrupole_coupling_size_MHz": 0.359, "highest_NQR_line_MHz": 0.277}, "N2": {"Vzz_1e21_V_per_m2": 2.46, "asymmetry": 0.5, "isotope": "14N", "quadrupole_coupling_size_MHz": 1.22, "highest_NQR_line_MHz": 1.07}, "H1": {"Vzz_1e21_V_per_m2": 3.06, "asymmetry": 0.04, "isotope": "2H", "quadrupole_coupling_size_MHz": 0.211, "highest_NQR_line_MHz": 0.161}, "H2": {"Vzz_1e21_V_per_m2": 2.66, "asymmetry": 0.04, "isotope": "2H", "quadrupole_coupling_size_MHz": 0.184, "highest_NQR_line_MHz": 0.14}, "H3": {"Vzz_1e21_V_per_m2": 1.6, "asymmetry": 0.0, "isotope": "2H", "quadrupole_coupling_size_MHz": 0.11, "highest_NQR_line_MHz": 0.083}, "H4": {"Vzz_1e21_V_per_m2": 2.54, "asymmetry": 0.09, "isotope": "2H", "quadrupole_coupling_size_MHz": 0.176, "highest_NQR_line_MHz": 0.135}, "H5": {"Vzz_1e21_V_per_m2": 3.78, "asymmetry": 0.12, "isotope": "2H", "quadrupole_coupling_size_MHz": 0.261, "highest_NQR_line_MHz": 0.204}, "H6": {"Vzz_1e21_V_per_m2": 3.88, "asymmetry": 0.11, "isotope": "2H", "quadrupole_coupling_size_MHz": 0.268, "highest_NQR_line_MHz": 0.208}, "H7": {"Vzz_1e21_V_per_m2": 2.3, "asymmetry": 0.07, "isotope": "2H", "quadrupole_coupling_size_MHz": 0.159, "highest_NQR_line_MHz": 0.122}, "H8": {"Vzz_1e21_V_per_m2": 2.64, "asymmetry": 0.08, "isotope": "2H", "quadrupole_coupling_size_MHz": 0.183, "highest_NQR_line_MHz": 0.141}, "U": {"Vzz_1e21_V_per_m2": 103, "asymmetry": 0.26, "Vzz_axis": "towards a neighbouring O"}, "C": {"Vzz_1e21_V_per_m2": 3.87, "asymmetry": 0.36}, "P": {"Vzz_1e21_V_per_m2": -1.54, "asymmetry": 0.44}, "O1": {"Vzz_1e21_V_per_m2": -20.5, "asymmetry": 0.82, "isotope": "17O", "quadrupole_coupling_size_MHz": 12.7, "highest_NQR_line_MHz": 3.46}, "O2": {"Vzz_1e21_V_per_m2": 0.63, "asymmetry": 0.22, "isotope": "17O", "quadrupole_coupling_size_MHz": 0.389, "highest_NQR_line_MHz": 0.116}, "O3": {"Vzz_1e21_V_per_m2": 20.7, "asymmetry": 0.5, "isotope": "17O", "quadrupole_coupling_size_MHz": 12.8, "highest_NQR_line_MHz": 3.68}, "O4": {"Vzz_1e21_V_per_m2": 7.99, "asymmetry": 0.15, "isotope": "17O", "quadrupole_coupling_size_MHz": 4.94, "highest_NQR_line_MHz": 1.48}, "O5": {"Vzz_1e21_V_per_m2": 21.0, "asymmetry": 0.48, "isotope": "17O", "quadrupole_coupling_size_MHz": 13.0, "highest_NQR_line_MHz": 3.73}, "O6": {"Vzz_1e21_V_per_m2": 0.49, "asymmetry": 0.85, "isotope": "17O", "quadrupole_coupling_size_MHz": 0.304, "highest_NQR_line_MHz": 0.083}, "O7": {"Vzz_1e21_V_per_m2": 7.71, "asymmetry": 0.21, "isotope": "17O", "quadrupole_coupling_size_MHz": 4.77, "highest_NQR_line_MHz": 1.42}, "O8": {"Vzz_1e21_V_per_m2": 7.99, "asymmetry": 0.1, "isotope": "17O", "quadrupole_coupling_size_MHz": 4.94, "highest_NQR_line_MHz": 1.48}, "O9": {"Vzz_1e21_V_per_m2": -14.2, "asymmetry": 0.81, "isotope": "17O", "quadrupole_coupling_size_MHz": 8.76, "highest_NQR_line_MHz": 2.39}}}, "structure": {"cell": {"a": 7.045, "b": 7.419, "c": 9.504, "alpha": 108.5, "beta": 99.3, "gamma": 102.04}, "sites": [["N", "2i", 0.0135, 0.2882, 0.1984], ["N", "2i", 0.3687, 0.2294, 0.9435], ["H", "2i", 0.2831, 0.2146, 1.0184], ["H", "2i", 0.2792, 0.2238, 0.8442], ["H", "2i", 0.3438, 0.4106, 0.5367], ["H", "2i", 0.3378, 0.6069, 0.0303], ["H", "2i", 0.4114, 0.0889, 0.2516], ["H", "2i", 0.3715, 0.8116, 0.7403], ["H", "2i", 0.4249, 0.1072, 0.9123], ["H", "2i", 0.4267, 0.556, 0.8629], ["U", "2i", 0.1491, 0.7256, 0.3252], ["C", "2i", 0.4664, 0.5838, 0.9847], ["P", "2i", 0.3227, 0.2347, 0.5663], ["O", "2i", 0.0421, 0.8902, 0.851], ["O", "2i", 0.0928, 0.7213, 0.134], ["O", "2i", 0.1021, 0.6045, 0.7618], ["O", "2i", 0.158, 0.2204, 0.6532], ["O", "2i", 0.1944, 0.3843, 0.2154], ["O", "2i", 0.1995, 0.7244, 0.5151], ["O", "2i", 0.2674, 0.0668, 0.4109], ["O", "2i", 0.481, 0.7509, 0.33], ["O", "2i", 0.5026, 0.1064, 0.1875]], "relaxed_in": "r²SCAN+rVV10", "starting_structure": "a measured one from the Crystallography Open Database"}, "ground_state": {"method": "r²SCAN+rVV10", "program": "dft", "energy_above_hull_meV_per_atom": 290, "magnetic_order": "none"}, "notes_on_the_results": {"notes": ["Where the asymmetry is near 1, Vzz's sign and axis say little.", "The remaining notes are on the crystal's structure and ground state.", "Its volume ends 5% smaller than in the measured structure from which it began. The calculation leaves out thermal and zero-point expansion."]}, "run_times": {"this_property": ["r²SCAN+rVV10 single point with electric field gradients (44 atoms, 96 k-points, 800 eV cutoff): 2.0 min on 16 vCPUs (AMD EPYC)."]}}